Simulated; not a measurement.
{"material": "amorphous B₀.₉Al₀.₁O₁.₅ on Si", "family": "amorphous insulators on silicon, germanium and other cubic channels", "design": {"channel": "Si", "host": "B", "guest": "Al", "share": 0.1, "nitrogen": 0}, "what": "one cell of amorphous B₀.₉Al₀.₁O₁.₅", "formula": "Al5B47O78", "method": "Quenched from the melt with the learned potential PET-MAD, which also gave the vibrations, and relaxed with its cell in r²SCAN (our DFT code). The gap with vibrations is from one snapshot, so its difference from the gap at rest is noisy. A gap is at Γ. It passes over one filled level for every 20 anions, and up to as many empty ones that are spread over fewer than ten atoms. The optical permittivity is from r²SCAN in VASP.", "check_against_measurements": {"summary": "This method failed its check, against internal photoemission from one group on 12 channels and photoemission from seven groups on silicon. Between channels, a change in the insulator's conduction edge over the channel's valence edge was 0.68 eV off (root mean square), where 0.5 was allowed and predicting no change gives 0.70. A change of insulator was 0.69 eV off for electrons, against 0.64, and 0.87 for holes, against 0.92. Without silica, both were about twice as far off as predicting no change. Against internal photoemission, the conduction edges of insulators other than silica lay 0.5 eV too low on silicon, on average, and 0.5 eV too high on germanium. Barriers for holes were 0.7 eV too high on average, and Al₂O₃'s and HfO₂'s on silicon 0.9 to 2.3 eV too high. Nine of the alloy channels weren't compared, SiGe among them. The channel's gap, which the barrier for electrons subtracts, is unchecked, as are the density, the permittivity and the bonds.", "properties": {}}, "caveats": ["By our own rule, a cell is partly crystallised if its cations' strongest Bragg peak is over half a perfect crystal's. Glassy ones have 0.15 to 0.4 of it, and some lie between.", "The hybrid's gaps of these glasses can miss those of real films by about 2 eV either way. Silica's is 9.9 eV against a measured 8.9 (Afanas'ev and Stesmans, 2000)."], "quench_ps": 13.8, "partly_crystallised": false, "density_g_cm3": 1.495, "optical_permittivity_zz": 1.894, "gap_ev": {"r2scan": 6.254, "hse06": 7.249, "dielectric_dependent_pbe0": 10.774, "dielectric_dependent_pbe0_with_vibrations": 10.334}, "cations": {"Al": {"anions_around": 4.0, "median_bond_angstrom": 1.718}, "B": {"anions_around": 2.957, "median_bond_angstrom": 1.367}}, "largest_force_left_ev_angstrom": 0.043, "structure_from_learned_potential": {"lattice_angstrom": [[12.598, 0.0, 0.0], [0.0, 12.598, 0.0], [0.0, 0.0, 12.598]], "sites_fractional": [["O", 0.9029, 0.8362, 0.3858], ["O", 0.3245, 0.6595, 0.5753], ["Al", 0.3662, 0.7363, 0.6791], ["O", 0.8318, 0.6096, 0.0574], ["O", 0.029, 0.8825, 0.035], ["B", 0.2677, 0.0722, 0.9154], ["O", 0.3117, 0.1588, 0.6437], ["O", 0.3885, 0.2702, 0.9624], ["O", 0.8762, 0.1331, 0.2084], ["B", 0.8892, 0.6632, 0.6393], ["O", 0.85, 0.092, 0.0285], ["B", 0.8372, 0.7524, 0.4044], ["O", 0.5288, 0.3791, 0.7117], ["B", 0.7107, 0.8659, 0.487], ["O", 0.2098, 0.8347, 0.3184], ["Al", 0.4102, 0.3979, 0.9988], ["O", 0.1351, 0.2872, 0.4268], ["B", 0.0534, 0.0098, 0.4278], ["B", 0.8523, 0.2471, 0.4744], ["O", 0.9676, 0.8024, 0.805], ["B", 0.6424, 0.4752, 0.5257], ["Al", 0.0456, 0.0979, 0.9457], ["B", 0.2378, 0.5976, 0.3071], ["B", 0.0906, 0.6036, 0.1853], ["O", 0.7188, 0.4058, 0.009], ["O", 0.7756, 0.9515, 0.4656], ["B", 0.7331, 0.3041, 0.9809], ["O", 0.9674, 0.0085, 0.8638], ["O", 0.1566, 0.556, 0.1051], ["B", 0.2584, 0.5126, 0.1371], ["B", 0.5843, 0.8, 0.6177], ["O", 0.211, 0.5735, 0.8764], ["O", 0.7795, 0.6059, 0.2388], ["O", 0.7725, 0.2758, 0.8817], ["O", 0.5345, 0.4365, 0.0313], ["O", 0.9881, 0.6221, 0.1631], ["O", 0.1075, 0.9397, 0.1997], ["O", 0.6231, 0.5562, 0.5956], ["B", 0.6945, 0.6345, 0.6261], ["B", 0.0878, 0.1988, 0.3882], ["B", 0.9253, 0.0281, 0.7624], ["B", 0.0541, 0.5656, 0.582], ["O", 0.5619, 0.5366, 0.8054], ["B", 0.5728, 0.0472, 0.9776], ["O", 0.1016, 0.9172, 0.4528], ["B", 0.8734, 0.9347, 0.4211], ["B", 0.8556, 0.1948, 0.6636], ["O", 0.7034, 0.4174, 0.7792], ["O", 0.8915, 0.771, 0.6357], ["O", 0.2776, 0.3169, 0.5446], ["O", 0.7155, 0.222, 0.0488], ["O", 0.9995, 0.6241, 0.9744], ["O", 0.3052, 0.452, 0.0665], ["O", 0.3835, 0.6212, 0.7845], ["B", 0.9154, 0.1793, 0.2992], ["B", 0.1686, 0.8401, 0.4195], ["O", 0.5854, 0.3832, 0.5304], ["O", 0.1238, 0.5269, 0.5267], ["O", 0.6599, 0.5523, 0.1077], ["O", 0.6816, 0.0469, 0.9778], ["O", 0.8222, 0.8508, 0.9672], ["O", 0.025, 0.2301, 0.941], ["B", 0.6353, 0.4642, 0.0499], ["O", 0.6608, 0.7303, 0.6572], ["B", 0.9394, 0.6198, 0.0623], ["B", 0.2679, 0.6813, 0.4882], ["B", 0.8414, 0.5776, 0.321], ["O", 0.2807, 0.8011, 0.7642], ["B", 0.2551, 0.1411, 0.7338], ["B", 0.0527, 0.9542, 0.1079], ["O", 0.9009, 0.1304, 0.7389], ["Al", 0.9511, 0.8724, 0.9211], ["O", 0.4844, 0.7964, 0.6511], ["O", 0.3003, 0.0816, 0.8106], ["O", 0.9084, 0.9465, 0.6941], ["O", 0.1983, 0.767, 0.4922], ["O", 0.1569, 0.1846, 0.7545], ["O", 0.3454, 0.0901, 0.9895], ["O", 0.6215, 0.8756, 0.5472], ["O", 0.8436, 0.206, 0.3744], ["B", 0.4318, 0.9059, 0.9849], ["O", 0.8356, 0.3519, 0.4901], ["B", 0.6021, 0.4426, 0.7608], ["B", 0.8065, 0.4338, 0.4255], ["B", 0.7455, 0.122, 0.0178], ["B", 0.757, 0.3218, 0.7857], ["O", 0.8763, 0.6525, 0.3905], ["O", 0.0688, 0.4106, 0.9548], ["O", 0.8754, 0.1813, 0.5584], ["O", 0.0517, 0.3355, 0.7846], ["O", 0.1117, 0.1016, 0.4312], ["B", 0.4192, 0.1688, 0.9694], ["B", 0.3077, 0.5609, 0.8488], ["O", 0.2871, 0.6266, 0.3958], ["B", 0.1779, 0.8577, 0.2189], ["O", 0.0167, 0.063, 0.0903], ["O", 0.9836, 0.6064, 0.6451], ["B", 0.3455, 0.2481, 0.5922], ["O", 0.946, 0.0156, 0.4125], ["O", 0.2462, 0.796, 0.9507], ["O", 0.7155, 0.4888, 0.4478], ["B", 0.5211, 0.3442, 0.608], ["B", 0.9262, 0.8385, 0.7143], ["O", 0.7996, 0.6046, 0.6331], ["B", 0.9123, 0.0987, 0.1152], ["O", 0.295, 0.539, 0.234], ["O", 0.1329, 0.6213, 0.2821], ["B", 0.049, 0.3241, 0.8961], ["O", 0.0998, 0.2945, 0.6096], ["O", 0.4518, 0.2661, 0.5854], ["B", 0.7585, 0.5882, 0.1348], ["O", 0.8663, 0.4723, 0.3442], ["B", 0.2771, 0.8231, 0.0514], ["O", 0.1702, 0.0433, 0.9442], ["B", 0.1709, 0.3004, 0.5285], ["O", 0.7382, 0.767, 0.4474], ["B", 0.459, 0.5459, 0.8177], ["O", 0.3723, 0.8724, 0.0701], ["O", 0.2146, 0.7975, 0.1362], ["B", 0.784, 0.8645, 0.0617], ["Al", 0.1065, 0.5395, 0.9634], ["O", 0.3869, 0.4817, 0.8763], ["O", 0.7905, 0.2764, 0.6942], ["O", 0.524, 0.1418, 0.9583], ["B", 0.1039, 0.2726, 0.7156], ["O", 0.7547, 0.8762, 0.154], ["O", 0.4012, 0.8804, 0.8838], ["O", 0.5262, 0.9541, 0.0012], ["O", 0.0199, 0.2062, 0.3039], ["B", 0.3069, 0.8269, 0.8633]]}, "structure_after_r2scan": {"lattice_angstrom": [[12.894, -0.411, 0.152], [-0.411, 13.022, 0.214], [0.152, 0.214, 12.524]], "sites_fractional": [["O", 0.9188, 0.8243, 0.3751], ["O", 0.3189, 0.676, 0.5721], ["Al", 0.3807, 0.7249, 0.6793], ["O", 0.8565, 0.6203, 0.0367], ["O", 0.0031, 0.8811, 0.0277], ["B", 0.251, 0.1008, 0.9118], ["O", 0.347, 0.2215, 0.6569], ["O", 0.3797, 0.2782, 0.9881], ["O", 0.8708, 0.1255, 0.2182], ["B", 0.9059, 0.693, 0.6378], ["O", 0.8219, 0.0868, 0.0456], ["B", 0.8496, 0.74, 0.3705], ["O", 0.5314, 0.3754, 0.6791], ["B", 0.7217, 0.8323, 0.4616], ["O", 0.1691, 0.812, 0.3081], ["Al", 0.417, 0.4038, 0.0048], ["O", 0.1087, 0.2736, 0.4337], ["B", 0.06, 0.999, 0.4314], ["B", 0.8768, 0.253, 0.4746], ["O", 0.9203, 0.8162, 0.8108], ["B", 0.6826, 0.4714, 0.5133], ["Al", 0.0275, 0.099, 0.9494], ["B", 0.2281, 0.5887, 0.3127], ["B", 0.0957, 0.5806, 0.1813], ["O", 0.7212, 0.401, 0.0006], ["O", 0.7851, 0.9207, 0.4493], ["B", 0.7274, 0.3008, 0.9785], ["O", 0.944, 0.0155, 0.8692], ["O", 0.1677, 0.5421, 0.1061], ["B", 0.2692, 0.5155, 0.1428], ["B", 0.6006, 0.769, 0.6047], ["O", 0.2293, 0.5618, 0.8795], ["O", 0.7919, 0.5502, 0.2061], ["O", 0.7549, 0.2692, 0.8779], ["O", 0.5441, 0.4404, 0.0157], ["O", 0.9982, 0.5958, 0.1506], ["O", 0.0769, 0.9251, 0.1956], ["O", 0.6622, 0.5449, 0.5854], ["B", 0.7242, 0.6284, 0.6173], ["B", 0.0847, 0.1822, 0.39], ["B", 0.9064, 0.039, 0.7667], ["B", 0.0657, 0.5887, 0.661], ["O", 0.5616, 0.5208, 0.7809], ["B", 0.5384, 0.059, 0.038], ["O", 0.1106, 0.9133, 0.452], ["B", 0.8855, 0.9139, 0.414], ["B", 0.8556, 0.2033, 0.667], ["O", 0.6924, 0.4033, 0.7708], ["O", 0.8917, 0.796, 0.6281], ["O", 0.262, 0.3164, 0.5211], ["O", 0.7127, 0.2266, 0.0569], ["O", 0.024, 0.602, 0.9614], ["O", 0.3265, 0.4665, 0.0761], ["O", 0.3915, 0.6016, 0.768], ["B", 0.9228, 0.1695, 0.3012], ["B", 0.153, 0.829, 0.4149], ["O", 0.6151, 0.3874, 0.5065], ["O", 0.1281, 0.5222, 0.6665], ["O", 0.6798, 0.5602, 0.0633], ["O", 0.6435, 0.0518, 0.0497], ["O", 0.7923, 0.8653, 0.9892], ["O", 0.0096, 0.2259, 0.9499], ["B", 0.6453, 0.4664, 0.0275], ["O", 0.6798, 0.7131, 0.6479], ["B", 0.9604, 0.6071, 0.0462], ["B", 0.2568, 0.6847, 0.4892], ["B", 0.8626, 0.5631, 0.2841], ["O", 0.3137, 0.7875, 0.774], ["B", 0.281, 0.2101, 0.7438], ["B", 0.0234, 0.9446, 0.106], ["O", 0.8865, 0.1381, 0.7468], ["Al", 0.9146, 0.8831, 0.9255], ["O", 0.5065, 0.7649, 0.6506], ["O", 0.2922, 0.1293, 0.8114], ["O", 0.8898, 0.9628, 0.6964], ["O", 0.1872, 0.7612, 0.4884], ["O", 0.2094, 0.2806, 0.767], ["O", 0.3213, 0.1027, 0.993], ["O", 0.6297, 0.8323, 0.5176], ["O", 0.8636, 0.2071, 0.3791], ["B", 0.3921, 0.9229, 0.0097], ["O", 0.8771, 0.3564, 0.481], ["B", 0.6002, 0.4318, 0.7389], ["B", 0.8497, 0.4361, 0.4167], ["B", 0.7233, 0.1238, 0.0508], ["B", 0.7473, 0.3161, 0.7801], ["O", 0.8851, 0.6554, 0.328], ["O", 0.0841, 0.3951, 0.961], ["O", 0.8861, 0.191, 0.5642], ["O", 0.0393, 0.3293, 0.7916], ["O", 0.1151, 0.0925, 0.4358], ["B", 0.4, 0.1791, 0.0002], ["B", 0.3195, 0.5462, 0.8435], ["O", 0.2646, 0.6176, 0.4067], ["B", 0.1365, 0.8412, 0.2112], ["O", 0.9898, 0.0497, 0.0894], ["O", 0.0059, 0.6649, 0.6543], ["B", 0.3485, 0.2879, 0.5703], ["O", 0.9547, 0.9978, 0.4188], ["O", 0.2385, 0.7822, 0.9494], ["O", 0.7643, 0.4872, 0.4446], ["B", 0.5298, 0.3611, 0.5708], ["B", 0.9022, 0.8581, 0.7143], ["O", 0.8298, 0.618, 0.6257], ["B", 0.8924, 0.0883, 0.1232], ["O", 0.2953, 0.5455, 0.2417], ["O", 0.126, 0.5954, 0.2824], ["B", 0.0456, 0.317, 0.9034], ["O", 0.0968, 0.2966, 0.6176], ["O", 0.4419, 0.3242, 0.5252], ["B", 0.7773, 0.5782, 0.1028], ["O", 0.9042, 0.4757, 0.3294], ["B", 0.2387, 0.8182, 0.0504], ["O", 0.1518, 0.0654, 0.9285], ["B", 0.1573, 0.2944, 0.5279], ["O", 0.7524, 0.7418, 0.4188], ["B", 0.4631, 0.5303, 0.8011], ["O", 0.3156, 0.8871, 0.0826], ["O", 0.1643, 0.7844, 0.1251], ["B", 0.7839, 0.8726, 0.0917], ["Al", 0.1243, 0.5213, 0.9639], ["O", 0.3933, 0.4709, 0.8719], ["O", 0.7911, 0.2799, 0.6903], ["O", 0.4997, 0.1531, 0.0212], ["B", 0.1166, 0.3061, 0.7242], ["O", 0.7874, 0.881, 0.1891], ["O", 0.385, 0.8976, 0.9045], ["O", 0.4803, 0.9696, 0.0459], ["O", 0.0284, 0.1784, 0.2983], ["B", 0.3121, 0.8225, 0.8725]]}, "run_times": ["r²SCAN and HSE06 on the channel's crystal in our DFT code (8 atoms): 26 s on 16 vCPUs (Intel Xeon).", "melt, quench and vibrations of the glass with PET-MAD, 6 runs (130 atoms): 1,109 to 1,446 s each on 4 vCPUs (Intel Xeon).", "r²SCAN relaxation of the glass in our DFT code, 6 runs (130 atoms): 233 to 2,054 s each on 16 vCPUs (AMD EPYC, Intel Xeon).", "levels of the glass in our DFT code, once with HSE06 and twice with dielectric-dependent PBE0, 6 runs (130 atoms): 219 to 491 s each on 16 vCPUs (AMD EPYC, Intel Xeon).", "melt and quench of the insulator on the channel with PET-MAD, 10 runs (249 atoms): 876 to 1,193 s each on 16 vCPUs (AMD EPYC, Intel Xeon).", "r²SCAN relaxation of the stack in our DFT code, 10 runs (249 atoms): 139 to 665 s each on 16 vCPUs (AMD EPYC, Intel Xeon)."]}